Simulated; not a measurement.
{"formula": "Ba2LaMnTe5", "space_group": "Cmc2_1", "property": "band gap and magnetic moments under pressure", "method": {"name": "r²SCAN+rVV10, from cells of slightly less and more volume with the shape and atoms relaxed, at 0 K", "program": "dft", "known_error": "In our tests of r²SCAN on nine mostly stiff crystals without moments, the gap's dE/d ln V was on average 1.0 eV from the measured one and its dE/dP 7 meV per GPa, though a soft crystal's error per GPa can be many times that, and those tests say nothing of a magnet's slopes."}, "notes": ["The slopes leave out spin–orbit coupling, which can change them.", "The remaining notes are on the crystal's structure and ground state.", "Without a U, the gap in r²SCAN+rVV10 of a compound with moments on an open d shell can be several times too narrow.", "r²SCAN+rVV10 can choose the wrong magnetic order, or give one to a crystal that really has none."], "caution": "Some of these results are doubtful; see the notes after them.", "values": {"gap_slope_with_pressure_meV_per_GPa": -19.6, "gap_slope_with_log_volume_eV": 0.63, "least_direct_gap_slope_with_log_volume_eV": 0.63, "log_moment_slope_with_log_volume": 0.15, "hydrostatic_bulk_modulus_GPa": 32.0}, "structure": {"cell": {"a": 4.728, "b": 19.282, "c": 14.367}, "sites": [["Ba", "4a", 0, 0.1274, 0], ["Ba", "4a", 0, 0.1182, 0.3399], ["La", "4a", 0, 0.183, 0.6766], ["Mn", "4a", 0, 0.4574, 0.075], ["Te", "4a", 0, 0.0162, 0.6619], ["Te", "4a", 0, 0.3159, 0.3294], ["Te", "4a", 0, 0.3225, 0.0161], ["Te", "4a", 0, 0.3432, 0.6712], ["Te", "4a", 0, 0.5111, 0.9054]], "relaxed_in": "r²SCAN+rVV10", "starting_structure": "a calculated one from the Alexandria database"}, "ground_state": {"method": "r²SCAN+rVV10", "program": "dft", "energy_above_hull_meV_per_atom": 73, "band_gap_eV": 0.41, "band_gap_with_spin_orbit_eV": 0.35, "magnetic_order": "antiferromagnetic"}, "notes_on_the_results": {"notes": ["With 2% less and more volume (steps of 0.02 in ln V), and the shape and atoms relaxed, in the same magnetic order, the pressure changes by +0.67 and −0.61 GPa, which is a bulk modulus of 32.0 GPa. Each 1% of volume changes a by 0.20%, b by 0.39% and c by 0.41%.", "The r²SCAN+rVV10 gap changes by −12 meV when squeezed and by +13 meV when stretched, so dE/d ln V is 0.63 eV and dE/dP is −19.6 meV per GPa.", "The gap stays direct, so the least direct gap has nearly the same slope.", "The integral of the spin density's size, which is 0.60 μB per atom, changes by −0.30% when squeezed and by +0.30% when stretched, so d ln m/d ln V is 0.15.", "A slope of under 1 eV in the volume is within the method's error, so even its sign is unsure.", "The remaining notes are on the crystal's structure and ground state.", "Against the structure on which the magnetic orders were first compared, the lowest one's relaxation strains the crystal by up to 1.6% and shifts atoms by up to 0.14 Å.", "The ground state's band edges weren't searched for again with spin–orbit coupling, so its gap with that may be too wide."]}, "run_times": {"this_property": ["r²SCAN+rVV10 relaxation in a fixed cell, 9 runs (36 atoms, 32 k-points, spin-polarised): from 90 s (4 steps) to 3.3 min (5 steps) on 16 vCPUs (AMD EPYC), summing to 22 min.", "r²SCAN+rVV10 single point with band energies, 3 runs (36 atoms, 32 k-points, spin-polarised): from 1.7 min (bands at 28 k-points) to 2.6 min (bands at 27 k-points) on 16 vCPUs, summing to 6.0 min.", "Together these used 7.3 vCPU-hours."]}}